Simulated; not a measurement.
{"formula": "Hf3ZrCN3", "space_group": "Pm-3m", "property": "plasma frequency and Fermi velocity", "method": {"name": "r²SCAN", "program": "The DFT code and BoltzTraP2 26.3.1", "known_error": "In our tests on 28 metals, its plasma frequencies missed the measured ones by 13% in the median and were mostly too high, most of all in the magnets Fe and FeSn, at 1.7 and 2.6 times the measured."}, "notes": ["BoltzTraP2 interpolated the bands from 91 irreducible k-points. The sums over the Fermi surface are at 300 K, without spin–orbit coupling. The plasma frequency is Drude's, unscreened. All electrons are taken to have one mean free path λ, which isn't calculated. Correlations that make electrons heavier are left out."], "structure": {"cell": {"a": 4.569}, "sites": [["Hf", "3c", 0, 0.5, 0.5], ["Zr", "1a", 0, 0, 0], ["C", "1b", 0.5, 0.5, 0.5], ["N", "3d", 0.5, 0, 0]], "relaxed_in": "r²SCAN", "starting_structure": "a calculated one, made by putting other elements into a structure from the Materials Project or the Crystallography Open Database and relaxing it with the learned potential PET-OMat"}, "values": {"plasma_frequency_eV": 7.49, "rms_fermi_velocity_1e5_m_per_s": 9.84, "resistivity_times_mean_free_path_1e-16_ohm_m2": 8.85}, "ground_state": {"method": "r²SCAN", "program": "dft", "energy_above_hull_meV_per_atom": 25, "magnetic_order": "none"}, "notes_on_the_results": {"notes": ["On their own k-mesh, these sums have 0.26 states per eV and atom at the Fermi level."]}, "run_times": {"this_property": ["r²SCAN single point with band energies, 2 runs (8 atoms, 500 k-points): 8 s (bands at 40 k-points) and 10 s (bands at 91 k-points) on 4 vCPUs (AMD EPYC).", "r²SCAN single point with band energies (8 atoms, 500 k-points, bands at 320 k-points): 10 s on 16 vCPUs (AMD EPYC).", "BoltzTraP2, band interpolation and Boltzmann transport, 2 runs (8 atoms, 6 bands): 13 s (91 irreducible k-points) and 14 s (40 irreducible k-points) on 4 vCPUs (AMD EPYC).", "Together these used 5.7 vCPU-minutes."]}}